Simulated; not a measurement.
{"formula": "Sr3AsN", "space_group": "Pnma", "property": "electric field gradients and quadrupole couplings", "method": {"name": "r²SCAN+rVV10", "program": "our DFT code", "known_error": "In our tests on 74 crystals, 83 quadrupole couplings of various elements lay typically 10% from the measured ones, and within 25% four times in five, though small ones can be far off."}, "notes": ["The gradients are for atoms at rest. Vzz is the tensor's principal value of largest size. A coupling is the size of eQVzz/h, for the isotope's tabulated quadrupole moment Q (Stone, IAEA, INDC(NDS)-0833, 2021). A site's number counts its element's sites in the structure's order.", "The remaining notes are on the crystal's structure and ground state.", "The gap in r²SCAN+rVV10 is typically 20 to 30% too narrow, by our tests."], "caution": "Some of these results are doubtful; see the notes after them.", "structure": {"cell": {"a": 7.204, "b": 10.139, "c": 7.126}, "sites": [["Sr", "4c", 0.0159, 0.25, 0.0636], ["Sr", "8d", 0.21, 0.0336, 0.7096], ["As", "4c", 0.4642, 0.25, 0.9929], ["N", "4a", 0, 0, 0]], "relaxed_in": "r²SCAN+rVV10", "starting_structure": "a calculated one from the Open Quantum Materials Database"}, "values": {"sites": {"Sr1": {"Vzz_1e21_V_per_m2": -19.1, "asymmetry": 0.21, "isotope": "87Sr", "quadrupole_coupling_size_MHz": 141, "highest_NQR_line_MHz": 23.4}, "Sr2": {"Vzz_1e21_V_per_m2": -17.9, "asymmetry": 0.03, "isotope": "87Sr", "quadrupole_coupling_size_MHz": 132, "highest_NQR_line_MHz": 22.0}, "As": {"Vzz_1e21_V_per_m2": 3.18, "asymmetry": 0.89, "Vzz_axis": "at 82° to its shortest bond (to Sr)", "isotope": "75As", "quadrupole_coupling_size_MHz": 23.9, "highest_NQR_line_MHz": 13.4}, "N": {"Vzz_1e21_V_per_m2": 0.45, "asymmetry": 0.78, "isotope": "14N", "quadrupole_coupling_size_MHz": 0.221, "highest_NQR_line_MHz": 0.209}}}, "ground_state": {"method": "r²SCAN+rVV10", "program": "our DFT code", "energy_above_hull_meV_per_atom": 0, "magnetic_order": "none"}, "notes_on_the_results": {"notes": ["By Löwdin's projections, As's p orbital along the axis of Vzz holds 1.32 electrons, and the two across it 1.35 each on average. These counts move charge from anions to cations, so they compare only between sites with like neighbours, and to about 0.03 electron. In our tests an imbalance of under 0.2 electron followed the gradient poorly.", "Where the asymmetry is near 1, Vzz's sign and axis say little.", "The remaining notes are on the crystal's structure and ground state.", "An estimate puts this formula's other structure higher. It rests on a stored DFT result in VASP's r²SCAN+rVV10, shifted by a fit to the scale of our DFT code's r²SCAN+rVV10. Only the shift depends on a structure that a learned potential relaxed."]}, "run_times": {"this_property": ["Our DFT code, r²SCAN+rVV10 single point with electric field gradients (20 atoms, 90 k-points): 13 s on 16 vCPUs (AMD EPYC).", "Our DFT code, r²SCAN+rVV10 single point (20 atoms, 90 k-points): 19 s on 16 vCPUs (AMD EPYC).", "Together these used 8.5 vCPU-minutes."]}}